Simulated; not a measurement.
{"formula": "ScZrTi2Sb2", "space_group": "I4mm", "property": "phonon-limited electrical resistivity", "method": {"name": "An attempt at harmonic phonons and their coupling to each spin's electrons by linear response in PBEsol, without spin–orbit coupling", "program": "dft", "known_error": "It leaves out magnons and disorder of the spins, and in our tests it gave 0.24 to 0.79 times the measured resistivities of seven magnets that are ordered at 300 K, and Fe's current a polarisation of 21%, against 77% measured in a film (arXiv:2412.20531)."}, "notes": ["It's in PBEsol since we don't run r²SCAN's linear response on magnets.", "The remaining notes are on the crystal's structure and ground state.", "r²SCAN can give a metal moments that are too large, or that the real one lacks, and can choose the wrong order."], "caution": "The crystal's structure or ground state is in some doubt; see the notes after the results.", "structure": {"cell": {"a": 4.028, "c": 15.435}, "sites": [["Sc", "2a", 0, 0, 0], ["Zr", "2a", 0, 0, 0.351], ["Ti", "4b", 0, 0.5, 0.1767], ["Sb", "2a", 0, 0, 0.543], ["Sb", "2a", 0, 0, 0.8096]], "relaxed_in": "r²SCAN", "starting_structure": "a calculated one from the Open Quantum Materials Database"}, "values": {"resistivity_300K_microohm_cm": null}, "ground_state": {"method": "r²SCAN", "program": "dft", "energy_above_hull_meV_per_atom": 0, "magnetic_order": "antiferromagnetic"}, "notes_on_the_results": {"notes": ["No value is given. PBEsol loses its moments, so the response would be of another state than the ground state's. Either state may be the real one.", "The remaining notes are on the crystal's structure and ground state.", "In its magnetic order, a distortion shifts atoms by up to 0.02 Å, which is averaged out in the structure that is given."]}, "run_times": {"this_property": ["PBEsol single point (24 atoms, 24 k-points, spin-polarised): 56 s on 4 vCPUs (Intel Xeon).", "PBEsol single point, 2 runs (24 atoms, 288 k-points): 37 s and 1.9 min (spin-polarised) on 16 vCPUs (Intel Xeon).", "PBEsol relaxation (24 atoms, 80 k-points, 6 steps): 43 s on 16 vCPUs (Intel Xeon).", "Together these used 55 vCPU-minutes."]}}